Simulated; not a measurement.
{"step": "Al(CH3)2BrCl* → Al(CH3)BrCl* + CH3*", "face": "Al₃Sc(111)", "about": "Part of a network of reactions for the thermal atomic layer deposition of Al3Sc on itself. The slab was cut from the crystal at rev-vdW-DF2's lattice (a = 4.094 Å), and is 7.3 Å thick, with its lowest 50% of atoms held and Al and Sc outermost. In rev-vdW-DF2 it had the lowest surface energy of 9 endings of 5 low-index faces that aren't polar, each in its smallest cell, at chemical potentials midway between those of the film's equilibria with its two neighbouring solids. In rev-vdW-DF2's tests of this slab with Cl, CO and an adatom, a finer k-mesh than the energies' moved an energy of adsorption by up to 0.03 eV (2.3%), a wider cell (where the site was the same) by 0.04 eV (2.8%), and more held layers by 0.11 eV (7.6%), where the percentages are of those energies' mean size.", "method": "Plane-wave PAW DFT in our DFT code. rev-vdW-DF2 made the structures and vibrations, from starts that learned potentials proposed, and r²SCAN+rVV10, optB88-vdW and RPBE are single points on those structures. optB88-vdW is close kin to rev-vdW-DF2, so their agreement shows little, and RPBE has no dispersion, so it binds large fragments too weakly. A star marks what is adsorbed. Each fragment is alone in its cell on a clean face, where a film that grows is crowded and rough. Energies are electronic, with no zero-point energy unless they say so. The slab is Al48Sc16, with its lowest 32 atoms held, in a cell of 1.16 nm² by 27.5 Å, with a dipole correction. Its k-mesh is 2×2 shifted for structures and 3×3 shifted for energies, which are extrapolated from a Gaussian smearing of 0.2 eV. Each energy had a search for lower electronic states. rev-vdW-DF2's also tested for a magnet, and the other methods have spin only where it found one. Wavenumbers are with the slab held still, so by the reduced mass the stretch of a bond to one of its atoms is too low, by up to about half where that atom is much the lighter. Reactants and products are each at their lowest found, and apart, from runs that aren't among those timed here. Atoms count as bonded within 1.22 times the sum of their covalent radii plus 0.1 Å, and hollows of different stacking aren't told apart.", "search": "The learned potential PET-MAD began 36 scans and 80 guesses with the bonds half made, and refined the lowest. Another learned potential climbed from 32 copies of the lowest tops. DFT tried 2 of the lowest paths, and a lower one may exist. Moves between sites and conformers are taken to be faster than the step. One calculator jumped between all these structures, which is the likely cause of any warning on its trajectory's energy.", "known_errors": ["Against 15 barriers of small molecules on Ru, Rh, Ir and NiAl, derived from measurements (three are those of functionals that match molecular beams, one of them RPBE), the mean absolute error was 0.41 eV (46% of the mean size) in rev-vdW-DF2, 0.50 (55%) in r²SCAN+rVV10, 0.35 (39%) in optB88-vdW and 0.16 (18%) in RPBE. On average rev-vdW-DF2 put the 7 from the gas 0.56 eV (77%) too low, the 5 splittings on the surface 0.29 eV (31%) too low and the 3 recombinations 0.28 eV (22%) too high. In rev-vdW-DF2, 29 differences between them of over 0.2 eV (0.87 on average) were 58% off, and 86% had the right sign. So rev-vdW-DF2 missed our pass mark (0.2 eV and 25%, with differences under 50% off and 85% right in sign). RPBE met it. Trends between faces are barely tested. No measured case had a halogen, a precursor or a large ligand, or was on Mo or a silicide.", "In all 26 whole reactions that were checked against tabulated enthalpies (of metal halides, carbonyls and RuO₄), all four methods put the way from the gaseous precursor to the film too far uphill, by a mean 1.6 to 1.9 eV a molecule (47% to 57% of the mean size). Their spread doesn't show this error, and how it's shared among the steps is unknown.", "A random 162 steps were searched again on PET-MAD alone, about three times as hard and from another seed. In rev-vdW-DF2 its top was over 0.1 eV lower (about 14% of a typical barrier) in 24, and that much higher in 11. Only 10 of the lower ones were converged saddles that lead to the products, and those were at most 0.5 eV lower.", "As a test of the program alone, VASP made r²SCAN+rVV10 single points on the same structures for 1099 steps of smaller fragments without spin. Its barriers differed from our DFT code's by a mean 0.004 eV (0.6% of their mean size), and by at most 0.03."], "outcome": "On the lowest proposed path DFT couldn't converge this step's saddle, so the barrier is only an estimate, which may be too high or too low. The top is no stationary point: DFT relaxed it with its reacting coordinates held where PET-MAD's path was highest, and with springs on any other bond within the adsorbate that was about to part. ", "reaction_energy_eV": {"rev-vdW-DF2": -0.36, "r²SCAN+rVV10": -0.44, "optB88-vdW": -0.27, "RPBE": -0.15, "range": "0.29 eV, 95% of their mean size (0.17 eV without RPBE)", "signs": "agree"}, "in_rev-vdW-DF2": {"apart": {"Al(CH3)2BrCl*": "Br to 1 Sc; Cl to 1 Sc", "Al(CH3)BrCl*": "Al to 2 Al and 1 Sc; Br to 1 Al and 1 Sc; Cl to 1 Sc", "CH3*": "C to 1 Al and 1 Sc; H to 1 Sc"}, "at_the_top": {"bonds_to_the_slab_Å": {"Br2–Sc(s)": [3.04], "Cl11–Sc(s)": [2.67]}, "own_bonds_Å": {"Al1–Br2": 2.46, "Al1–C3": 1.94, "Al1–C7": 2.3, "Al1–Cl11": 2.28}, "bader_charge_e": -0.84, "bader_charges_e": {"Al1": 2.21, "Br2": -0.78, "C3": -0.71, "C7": -0.66, "Cl11": -0.83}, "work_function_eV": {"clean": 4.43, "with_it": 4.5}, "d_band_centre_of_the_bonded_atoms_when_clean_eV": 1.95, "largest_move_of_a_slab_atom_Å": 0.24, "wavenumbers_cm-1": "25 33 48 53 73 96 103 125 136 169 176 198 219 251 272 324 555 635 659 682 698 1004 1182 1375 1396 1401 1403 2843 2934 2939 3004 3004 3033", "structure_Å": "Al1 0.00 0.00 3.34; Br2 2.08 -1.09 2.60; C3 -0.06 0.27 5.27; H4 -1.01 0.78 5.50; H5 -0.05 -0.68 5.81; H6 0.76 0.90 5.65; C7 -1.73 -1.34 2.63; H8 -1.29 -2.16 2.03; H9 -2.49 -0.75 2.09; H10 -2.18 -1.77 3.54; Cl11 0.14 2.12 2.50; Sc(s) 3.21 -2.01 -0.07; Sc(s) 0.34 2.95 -0.03"}}, "run_times": ["a search for a fragment's poses with the learned potential PET-MAD (75 atoms): 514 s on 16 vCPUs (AMD EPYC).", "a search for a step's saddles with the learned potential PET-MAD (75 atoms): 2,415 s on 16 vCPUs (AMD EPYC).", "rev-vdW-DF2 search for a saddle and its ends in our DFT code, with the learned potential PET-MAD choosing the steps (75 atoms): 2,531 s on 16 vCPUs (AMD EPYC).", "rev-vdW-DF2 relaxation of a slab in our DFT code (64 atoms): 17 s on 16 vCPUs (AMD EPYC).", "rev-vdW-DF2 single point on a slab in our DFT code, with a search for lower electronic states, 3 runs (64 to 75 atoms): 16 to 178 s each on 16 vCPUs (AMD EPYC).", "r²SCAN+rVV10 single point on a slab in our DFT code, with a search for lower electronic states, 2 runs (64 to 75 atoms): 71 to 87 s each on 16 vCPUs (AMD EPYC).", "optB88-vdW single point on a slab in our DFT code, with a search for lower electronic states, 2 runs (64 to 75 atoms): 23 to 102 s each on 16 vCPUs (AMD EPYC, Intel Xeon).", "RPBE single point on a slab in our DFT code, with a search for lower electronic states, 2 runs (64 to 75 atoms): 19 to 34 s each on 16 vCPUs (AMD EPYC, Intel Xeon).", "searches for saddles and their ends with a learned potential, and not DFT (75 atoms): 25 s on one shared H100.", "rev-vdW-DF2 force constants of an adsorbate by finite differences in our DFT code, 2 runs (75 atoms): 301 to 389 s each on 16 vCPUs (AMD EPYC)."]}